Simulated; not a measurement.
{"material": "amorphous Hf₀.₅Ti₀.₅O₁.₇₁N₀.₁₉ on 4H-SiC", "family": "amorphous insulators on GaN and silicon carbide", "design": {"channel": "4H-SiC", "host": "Hf", "guest": "Ti", "share": 0.5, "nitrogen": 0.1}, "what": "one cell of amorphous Hf₀.₅Ti₀.₅O₁.₇₁N₀.₁₉", "formula": "Hf17Ti17N6O59", "method": "Quenched from the melt with the learned potential PET-MAD, which also gave the vibrations, and relaxed with its cell in r²SCAN (our DFT code). The gap with vibrations is from one snapshot, so its difference from the gap at rest is noisy. A gap is at Γ. It passes over one filled level for every 20 anions, and up to as many empty ones that are spread over fewer than ten atoms. The optical permittivity is from r²SCAN in VASP.", "check_against_measurements": {"summary": "Barriers for holes were compared with 18 photoemission values from three groups, mostly of simple oxides on GaN. A change of insulator within one group's values was 0.63 eV off, against 1.03 eV for predicting no change, but among the metal oxides alone it was hardly better than predicting no change. Barriers for electrons failed the same check (1.6 eV off, no better than no change), and oxynitrides, the interface's own dipole and the other properties are unchecked.", "properties": {"barrier for holes": {"bar": "missed, with an error in a change of 0.63 eV, where 0.5 was allowed and predicting no change gives 1.03", "least_change_taken_as_resolved": "0.65 eV"}}, "failed": {"barrier for electrons": "an error in a change of 1.63 eV, against a bar of 0.50 and 1.60 for predicting no change"}}, "known_limit": "Against 12 measured cases on GaN and SiC, ten of this method's conduction edges were within about 0.8 eV, as often high as low. MgO's was about 3 eV too low, and that of an oxide of Al and Ti 1.5 eV too high. So a change in the barrier for electrons between insulators was no better than predicting none.", "caveats": ["By our own rule, a cell is partly crystallised if its cations' strongest Bragg peak is over half a perfect crystal's. Glassy ones have 0.15 to 0.4 of it, and some lie between.", "The hybrid's gaps of these glasses can miss those of real films by about 2 eV either way. Silica's is 9.9 eV against a measured 8.9 (Afanas'ev and Stesmans, 2000), and MgO's barriers on GaN are 2.3 eV for holes and 0.1 for electrons, against a measured 1.2 and 2.8 (Supardan and colleagues, 2019)."], "quench_ps": 13.8, "partly_crystallised": false, "density_g_cm3": 6.289, "optical_permittivity_zz": 4.719, "gap_ev": {"r2scan": 2.883, "hse06": 3.975, "dielectric_dependent_pbe0": 4.393, "dielectric_dependent_pbe0_with_vibrations": 4.759}, "cations": {"Hf": {"anions_around": 6.353, "median_bond_angstrom": 2.134}, "Ti": {"anions_around": 5.294, "median_bond_angstrom": 1.933}}, "largest_force_left_ev_angstrom": 0.038, "structure_from_learned_potential": {"lattice_angstrom": [[10.888, 0.0, 0.0], [0.0, 10.888, 0.0], [0.0, 0.0, 10.888]], "sites_fractional": [["O", 0.0932, 0.3322, 0.939], ["Hf", 0.1529, 0.9589, 0.0359], ["Hf", 0.3477, 0.3019, 0.6452], ["O", 0.6707, 0.9337, 0.3296], ["O", 0.575, 0.145, 0.3888], ["O", 0.8502, 0.0702, 0.2933], ["O", 0.3455, 0.2323, 0.82], ["Hf", 0.6581, 0.3215, 0.4431], ["O", 0.1418, 0.5194, 0.1205], ["O", 0.5348, 0.6868, 0.7653], ["Ti", 0.5274, 0.5038, 0.1661], ["O", 0.9608, 0.2872, 0.5047], ["O", 0.5427, 0.4116, 0.3217], ["O", 0.7101, 0.627, 0.9668], ["N", 0.1945, 0.7264, 0.2481], ["Ti", 0.0145, 0.1119, 0.2386], ["O", 0.6206, 0.3928, 0.0864], ["O", 0.1654, 0.5661, 0.8193], ["Ti", 0.1375, 0.2727, 0.4659], ["O", 0.3604, 0.5252, 0.2416], ["O", 0.3819, 0.5027, 0.6543], ["Hf", 0.0603, 0.8579, 0.5543], ["O", 0.195, 0.176, 0.6103], ["O", 0.8389, 0.3644, 0.9397], ["Ti", 0.7729, 0.3278, 0.1257], ["O", 0.4704, 0.8893, 0.4773], ["O", 0.5188, 0.3722, 0.5579], ["N", 0.443, 0.58, 0.0238], ["Ti", 0.8954, 0.1811, 0.6049], ["O", 0.0914, 0.081, 0.9022], ["Hf", 0.0583, 0.4213, 0.7797], ["Ti", 0.655, 0.8257, 0.7168], ["O", 0.7281, 0.8567, 0.862], ["O", 0.9297, 0.6367, 0.8846], ["O", 0.5663, 0.0792, 0.8873], ["O", 0.2174, 0.7775, 0.9793], ["O", 0.7296, 0.4785, 0.5117], ["Hf", 0.9426, 0.1999, 0.9397], ["O", 0.7166, 0.9278, 0.6028], ["O", 0.504, 0.9199, 0.7047], ["O", 0.5425, 0.047, 0.1489], ["Ti", 0.6731, 0.0982, 0.253], ["Hf", 0.0872, 0.7349, 0.8276], ["O", 0.6534, 0.4624, 0.7853], ["O", 0.5122, 0.6298, 0.4761], ["Ti", 0.4323, 0.9402, 0.0967], ["Hf", 0.875, 0.5982, 0.566], ["O", 0.1631, 0.1484, 0.1322], ["Ti", 0.2878, 0.841, 0.3164], ["Ti", 0.3506, 0.8748, 0.6259], ["O", 0.8415, 0.4699, 0.1864], ["Hf", 0.8423, 0.7715, 0.9905], ["O", 0.7279, 0.1851, 0.5683], ["O", 0.0023, 0.8514, 0.9571], ["Ti", 0.8075, 0.6055, 0.2709], ["Ti", 0.4149, 0.0836, 0.816], ["O", 0.1055, 0.1349, 0.3773], ["N", 0.9531, 0.2476, 0.1307], ["O", 0.3101, 0.3164, 0.4557], ["O", 0.9891, 0.0413, 0.5968], ["Ti", 0.1165, 0.0728, 0.7283], ["Hf", 0.1171, 0.5628, 0.3189], ["O", 0.9706, 0.8549, 0.4039], ["Ti", 0.7025, 0.0288, 0.9682], ["N", 0.2351, 0.5834, 0.4591], ["Hf", 0.3961, 0.4801, 0.4207], ["O", 0.7684, 0.914, 0.092], ["Ti", 0.224, 0.5736, 0.629], ["Hf", 0.1222, 0.3265, 0.1221], ["O", 0.0187, 0.9569, 0.1726], ["Hf", 0.5809, 0.039, 0.5448], ["Hf", 0.5781, 0.5442, 0.6391], ["Hf", 0.2746, 0.6406, 0.0949], ["N", 0.0307, 0.6873, 0.6309], ["O", 0.7295, 0.6798, 0.6475], ["O", 0.2308, 0.883, 0.4862], ["O", 0.7352, 0.2686, 0.2815], ["Hf", 0.577, 0.7679, 0.3665], ["O", 0.734, 0.1578, 0.0789], ["O", 0.517, 0.8296, 0.002], ["Ti", 0.7904, 0.5045, 0.8611], ["O", 0.2806, 0.7442, 0.6898], ["N", 0.1621, 0.4047, 0.6322], ["O", 0.6316, 0.627, 0.231], ["O", 0.8233, 0.0803, 0.8704], ["Hf", 0.8495, 0.883, 0.2768], ["O", 0.2783, 0.9511, 0.1886], ["O", 0.7624, 0.7299, 0.3915], ["O", 0.4409, 0.7993, 0.2402], ["O", 0.9449, 0.575, 0.3883], ["O", 0.3375, 0.0081, 0.9695], ["O", 0.4628, 0.1431, 0.6393], ["O", 0.0817, 0.9027, 0.7383], ["Ti", 0.5456, 0.6791, 0.9369], ["O", 0.2828, 0.9965, 0.7263], ["O", 0.1234, 0.3747, 0.3117], ["O", 0.8805, 0.7184, 0.1723], ["O", 0.9833, 0.2304, 0.7493], ["O", 0.8914, 0.4777, 0.7124]]}, "structure_after_r2scan": {"lattice_angstrom": [[10.907, -0.156, -0.016], [-0.156, 10.976, -0.032], [-0.016, -0.032, 10.757]], "sites_fractional": [["O", 0.0942, 0.3324, 0.9445], ["Hf", 0.1541, 0.9598, 0.0404], ["Hf", 0.3497, 0.2961, 0.6464], ["O", 0.6644, 0.9277, 0.319], ["O", 0.5737, 0.1365, 0.3828], ["O", 0.8457, 0.0706, 0.2902], ["O", 0.3586, 0.2371, 0.8254], ["Hf", 0.6549, 0.3168, 0.4405], ["O", 0.1513, 0.5282, 0.1323], ["O", 0.5346, 0.6815, 0.7612], ["Ti", 0.5275, 0.4959, 0.1621], ["O", 0.953, 0.2861, 0.5157], ["O", 0.5385, 0.401, 0.3178], ["O", 0.7096, 0.6284, 0.9657], ["N", 0.1978, 0.7331, 0.2674], ["Ti", 0.018, 0.1189, 0.2416], ["O", 0.6243, 0.3896, 0.081], ["O", 0.1576, 0.5666, 0.816], ["Ti", 0.1311, 0.2818, 0.4716], ["O", 0.3665, 0.528, 0.2452], ["O", 0.3875, 0.4956, 0.6591], ["Hf", 0.051, 0.8687, 0.5538], ["O", 0.1938, 0.1731, 0.621], ["O", 0.8467, 0.3677, 0.938], ["Ti", 0.7759, 0.3311, 0.1227], ["O", 0.458, 0.8817, 0.4616], ["O", 0.5179, 0.3678, 0.5562], ["N", 0.4443, 0.5777, 0.024], ["Ti", 0.8853, 0.1785, 0.6139], ["O", 0.089, 0.0844, 0.9128], ["Hf", 0.054, 0.416, 0.7843], ["Ti", 0.6529, 0.8203, 0.7088], ["O", 0.7287, 0.8545, 0.8542], ["O", 0.927, 0.6396, 0.8811], ["O", 0.5719, 0.0751, 0.8751], ["O", 0.2246, 0.783, 0.9918], ["O", 0.7283, 0.4742, 0.5081], ["Hf", 0.9361, 0.1971, 0.947], ["O", 0.7107, 0.9226, 0.5904], ["O", 0.5029, 0.9106, 0.6932], ["O", 0.5558, 0.0459, 0.1317], ["Ti", 0.6757, 0.0952, 0.2488], ["Hf", 0.0891, 0.7368, 0.8225], ["O", 0.6565, 0.4593, 0.7844], ["O", 0.5151, 0.6246, 0.474], ["Ti", 0.4344, 0.9394, 0.0904], ["Hf", 0.8749, 0.5985, 0.5672], ["O", 0.1676, 0.1593, 0.1476], ["Ti", 0.2959, 0.8519, 0.3258], ["Ti", 0.3423, 0.8737, 0.6321], ["O", 0.8443, 0.4745, 0.1815], ["Hf", 0.8434, 0.7736, 0.9847], ["O", 0.7188, 0.1808, 0.5686], ["O", 0.0089, 0.8487, 0.9571], ["Ti", 0.8071, 0.6081, 0.2681], ["Ti", 0.4161, 0.0877, 0.8172], ["O", 0.0967, 0.1394, 0.3907], ["N", 0.9577, 0.2537, 0.1393], ["O", 0.3062, 0.3126, 0.4577], ["O", 0.9787, 0.0428, 0.6046], ["Ti", 0.1104, 0.0772, 0.7354], ["Hf", 0.1169, 0.5685, 0.3262], ["O", 0.9679, 0.8639, 0.3982], ["Ti", 0.7071, 0.0271, 0.9571], ["N", 0.2376, 0.574, 0.4686], ["Hf", 0.3969, 0.4751, 0.4209], ["O", 0.7734, 0.9174, 0.0837], ["Ti", 0.2359, 0.5648, 0.6395], ["Hf", 0.1258, 0.3336, 0.1269], ["O", 0.018, 0.9651, 0.1708], ["Hf", 0.5761, 0.0338, 0.5406], ["Hf", 0.5822, 0.5386, 0.6376], ["Hf", 0.2878, 0.6541, 0.1108], ["N", 0.0203, 0.701, 0.6314], ["O", 0.729, 0.6772, 0.6441], ["O", 0.2258, 0.8871, 0.4937], ["O", 0.7312, 0.2664, 0.2757], ["Hf", 0.5726, 0.7616, 0.3576], ["O", 0.7555, 0.1618, 0.0589], ["O", 0.5156, 0.829, 0.9937], ["Ti", 0.7935, 0.5058, 0.8623], ["O", 0.2727, 0.7421, 0.7002], ["N", 0.1639, 0.3975, 0.6395], ["O", 0.6299, 0.6215, 0.2264], ["O", 0.8274, 0.0751, 0.8547], ["Hf", 0.8451, 0.8849, 0.272], ["O", 0.2859, 0.9573, 0.1928], ["O", 0.7583, 0.7313, 0.3853], ["O", 0.4345, 0.7894, 0.226], ["O", 0.9421, 0.5806, 0.3877], ["O", 0.3399, 0.0139, 0.9719], ["O", 0.4585, 0.1371, 0.6355], ["O", 0.085, 0.9081, 0.7407], ["Ti", 0.5464, 0.6771, 0.9346], ["O", 0.286, 0.9956, 0.7338], ["O", 0.1176, 0.3798, 0.3223], ["O", 0.878, 0.7224, 0.1679], ["O", 0.982, 0.2291, 0.7563], ["O", 0.8932, 0.4779, 0.7108]]}, "run_times": ["r²SCAN and HSE06 on the channel's crystal in our DFT code (8 atoms): 8 s on 16 vCPUs (Intel Xeon).", "melt, quench and vibrations of the glass with PET-MAD, 6 runs (99 atoms): 1,106 to 1,254 s each on 4 vCPUs (Intel Xeon).", "r²SCAN relaxation of the glass in our DFT code, 6 runs (99 atoms): 275 to 883 s each on 16 vCPUs (AMD EPYC, Intel Xeon).", "levels of the glass in our DFT code, once with HSE06 and twice with dielectric-dependent PBE0, 6 runs (99 atoms): 352 to 771 s each on 16 vCPUs (AMD EPYC).", "melt and quench of the insulator on the channel with PET-MAD, 10 runs (278 atoms): 705 to 2,109 s each on 16 vCPUs (AMD EPYC, Intel Xeon).", "r²SCAN relaxation of the stack in our DFT code, 10 runs (374 atoms): 266 to 608 s each on 16 vCPUs (AMD EPYC)."]}